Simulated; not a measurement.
{"formula": "Sr2RhF8", "space_group": "C2/m", "property": "a calculation that gave no result", "of": {"calculation": "the phonons' Boltzmann equation", "settings": {"functional": "r2SCAN", "temperature": 300, "grain": 100}}, "method": {"name": "the phonons' Boltzmann equation, for the crystal as relaxed in r²SCAN", "program": "dft"}, "notes": ["The remaining notes are on the crystal's structure and ground state.", "r²SCAN can choose the wrong magnetic order, or give one to a crystal that really has none."], "caution": "Some of these results are doubtful; see the notes after them.", "structure": {"cell": {"a": 10.079, "b": 7.609, "c": 4.692, "beta": 110.11}, "sites": [["Sr", "4i", 0.3386, 0, 0.6388], ["Rh", "2a", 0, 0, 0], ["F", "4i", 0.1143, 0, 0.758], ["F", "4i", 0.4088, 0, 0.1903], ["F", "8j", 0.1264, 0.1749, 0.2542]], "relaxed_in": "r²SCAN", "starting_structure": "a calculated one from the Alexandria database"}, "ground_state": {"method": "r²SCAN", "program": "dft", "energy_above_hull_meV_per_atom": 19, "magnetic_order": "antiferromagnetic"}, "notes_on_the_results": {"notes": ["The conductivity isn't settled, since the fitted force constants miss the cubic forces by 30.0%, where the limit is 25%. That is a failure of the fit, which in a magnet or a metal can come of the electrons changing their state as the atoms move.", "The remaining notes are on the crystal's structure and ground state.", "Without a U, the gap in r²SCAN of a compound with moments on an open d shell can be several times too narrow.", "The ground state leaves out spin–orbit coupling, which is strong on Rh, and can change or remove the moments, and with them the order and any gap."]}, "run_times": {"this_calculation": ["Drawing of randomly displaced supercells: 3 s on 4 vCPUs (Intel Xeon).", "r²SCAN single point, 68 runs (spin-polarised): from 95 s (66 atoms, 18 k-points) to 23 min (110 atoms, 48 k-points) on 16 vCPUs, summing to 5.4 h.", "PBEsol+U single point, 4 runs (22 atoms, spin-polarised): from 10 s (18 k-points, light settings) to 16 s (30 k-points) on 4 vCPUs (AMD EPYC), summing to 51 s.", "PBEsol+U single point (22 atoms, 128 k-points, spin-polarised): 13 s on 16 vCPUs (AMD EPYC).", "PBEsol+U search for the lowest filling of the orbitals, 2 runs (22 atoms, 9 k-points, spin-polarised, light settings): 6 to 45 s each on 4 vCPUs (AMD EPYC).", "PBEsol+U relaxation (22 atoms, 30 k-points, spin-polarised, 5 steps): 14 s on 16 vCPUs (AMD EPYC).", "PBEsol+U single point with band energies, 2 runs (22 atoms, 128 k-points, spin-polarised): 21 s (bands at 27 k-points) and 38 s (bands at 66 k-points) on 16 vCPUs (AMD EPYC).", "PBEsol+U DFPT permittivity and Born charges with their ground state (22 atoms, 64 k-points, further k-points of its own for the field's response, spin-polarised): 3.7 min on 16 vCPUs (AMD EPYC).", "phono3py, harmonic phonons, after a fit of force constants to given forces (11 atoms, 770 q-points): 54 s on 16 vCPUs (Intel Xeon).", "Together these used 88 vCPU-hours."]}}